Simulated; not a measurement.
{"formula": "GeP3", "space_group": "R-3m", "property": "electron–phonon coupling and superconductivity", "method": {"name": "Harmonic phonons and their coupling to the electrons by linear response in r²SCAN, without spin–orbit coupling, and then the isotropic Eliashberg equations, with an assumed μ* of 0.13, the conventional value (arXiv:cond-mat/9604124), which we take at the phonons' root mean square energy", "program": "dft", "known_error": "In our tests on 39 superconductors it gave 0.3 to 5.5 times the measured transition temperature, and typically 1.3 times, on 20 its λ was typically 1.5 times the value inferred from experiment, and a few metals that hardly superconduct, or don't, got transitions of up to 12 K."}, "notes": ["The mesh of phonons stands for a supercell 16 Å wide. The electrons' smearing of 0.4 eV, with which the phonons were calculated, can hide a weak charge-density wave. For the sums over the Fermi surface, the phonons and their coupling were interpolated onto a much denser mesh.", "A transition temperature of zero means that none was found down to 0.1 K.", "Our own script gets the gap at 0 K, which is Δ and not 2Δ, from the isotropic transition by Mitrović's fit, the coherence length from that gap, and the penetration depth from λ and the plasma energy, as means over directions for a crystal without defects."], "caution": "Some of these results are doubtful; see the notes after them.", "structure": {"cell": {"a": 7.065, "c": 10.093}, "sites": [["Ge", "6c", 0, 0, 0.2362], ["P", "18h", 0.1589, 0.8411, 0.5526]], "relaxed_in": "r²SCAN", "starting_structure": "a measured one from the Crystallography Open Database"}, "values": {"electron_phonon_coupling_lambda": 0.39, "lambda_by_the_element_that_moves": {"Ge": 0.15, "P": 0.24}, "three_lowest_branches_share_of_lambda_percent": 31, "most_strongly_coupled_share_of_the_zone_that_gives_half_of_lambda_percent": 42, "superconducting_temperature_K": 0.23, "superconducting_temperature_at_other_mu_star_K": {"0.10": 0.58, "0.16": 0}, "superconducting_temperature_anisotropic_K": 0.3, "superconducting_temperature_by_mcmillans_formula_K": 0.28, "superconducting_temperature_by_allen_and_dynes_formula_K": 0.29, "superconducting_gap_meV": 0.035, "london_penetration_depth_nm": 54, "coherence_length_nm": 3500, "sommerfeld_coefficient_with_phonon_enhancement_mJ_per_K2_per_mol_of_formula_units": 2.6, "states_of_both_spins_at_fermi_level_per_eV_per_atom": 0.2, "plasma_energy_eV": 4.3, "root_mean_square_fermi_speed_1e6_m_per_s": 0.81, "coupling_weighted_logarithmic_mean_phonon_energy_meV": 18, "coupling_weighted_root_mean_square_phonon_energy_meV": 25, "lambda_times_mean_square_phonon_energy_meV2": 250, "phonon_energy_below_which_half_of_lambda_lies_meV": 18, "highest_phonon_energy_meV": 54}, "ground_state": {"method": "r²SCAN", "program": "dft", "energy_above_hull_meV_per_atom": 50, "magnetic_order": "none"}, "notes_on_the_results": {"notes": ["The anisotropic transition temperature is from equations that let the gap vary over the Fermi surface, and follow the density of states away from the Fermi level. At a quarter of that temperature, the middle 90% of the states at the Fermi level have gaps of 0.024 to 0.054 meV, a spread of 72% of their mean. With a transition under 1 K, that spread is unsure, and isn't among the values.", "With an eighth of the points on the mesh for the Fermi surface, λ comes out within 1%, and the transition within 0.1 K. The full mesh's density of states is within 3% of the converged one. The phonons' own mesh wasn't refined. The phonons were calculated directly at none of the wavevectors that would double the primitive cell, so an instability there could be missed."]}, "run_times": {"this_property": ["r²SCAN single point (8 atoms, 80 k-points): 4 s on 4 vCPUs (Intel Xeon).", "r²SCAN relaxation, 2 runs (8 atoms, 7 steps): 5 s (7×7×7 k-mesh) and 8 s (720 k-points) on 16 vCPUs.", "r²SCAN DFPT electron–phonon coupling with its ground state, Boltzmann resistivity and Eliashberg equations (8 atoms, 6×6×6 k-mesh, 3×3×3 q-mesh, 16×16×16 fine k- and q-mesh): 4.5 min on 60 vCPUs (AMD EPYC).", "Together these used 4.5 vCPU-hours."]}}